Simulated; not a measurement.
{"material": "amorphous Ge₂₂Te₄₆Se₃₂", "nominal_atomic_percent": {"Ge": 22.0, "Se": 32.0, "Te": 46.0}, "how_its_cells_were_made": "A learned potential (a NEP) cooled 6 melts of about 100 atoms (starting temperature 1200 K) at 0.7 K/ps, under 0.3 GPa, and another, PET-MAD, annealed them. VASP, in r²SCAN+rVV10 without spin, then relaxed each glass's atoms and volume at 0 K. The melts were cooled under a load, which was chosen to bring six trial glasses near their measured densities. So fast a quench leaves more disorder than a real glass has, and the composition may really crystallise or unmix.", "cell": "Number 4 of 6. One cell's values scatter about the glass's.", "atoms_in_the_cell": {"Ge": 22, "Se": 32, "Te": 46}, "structure": {"method": "A learned potential's quench, last relaxed in r²SCAN+rVV10 by our DFT code.", "cubic_cell_side_angstrom": 14.946, "positions_angstrom": {"Ge": [[3.29, 8.1, 10.49], [6.25, 2.41, 14.3], [1.0, 6.71, 1.65], [7.24, 14.12, 1.03], [7.64, 3.94, 7.71], [14.52, 14.54, 13.24], [6.09, 10.04, 11.46], [0.53, 4.61, 12.66], [12.66, 6.3, 6.98], [2.89, 4.96, 3.34], [9.46, 11.31, 10.66], [11.41, 8.74, 9.14], [9.64, 4.11, 14.42], [12.89, 2.75, 13.01], [2.72, 1.71, 5.16], [13.17, 8.06, 3.69], [3.98, 5.19, 8.27], [0.75, 5.48, 9.2], [6.81, 13.52, 10.08], [9.26, 0.73, 8.64], [5.91, 0.66, 7.3], [9.2, 12.86, 3.05]], "Se": [[7.32, 4.52, 13.97], [4.85, 9.74, 9.46], [7.77, 0.58, 14.11], [10.42, 6.27, 0.13], [1.12, 0.89, 6.75], [2.29, 3.72, 9.42], [2.9, 4.07, 5.54], [13.96, 8.01, 1.44], [8.12, 0.11, 6.66], [8.52, 12.14, 0.87], [13.83, 4.47, 14.4], [8.21, 12.09, 8.79], [9.73, 3.06, 8.57], [2.39, 7.3, 3.53], [11.03, 7.08, 10.81], [14.67, 2.73, 11.4], [11.21, 14.32, 8.37], [4.81, 0.53, 5.2], [9.76, 13.02, 12.27], [0.18, 6.53, 11.29], [0.98, 4.34, 2.03], [12.51, 0.61, 14.03], [1.92, 7.21, 14.45], [8.01, 0.56, 10.63], [8.07, 0.0, 3.1], [13.42, 8.36, 7.91], [14.5, 13.92, 10.85], [14.37, 9.69, 4.98], [8.37, 9.33, 11.42], [5.75, 2.7, 8.5], [11.71, 10.91, 9.96], [4.91, 14.01, 8.73]], "Te": [[7.4, 6.29, 8.84], [5.31, 5.83, 10.62], [10.0, 2.28, 1.28], [2.92, 4.95, 13.7], [10.55, 3.09, 5.33], [1.35, 1.18, 14.32], [5.27, 2.24, 1.78], [11.84, 12.04, 13.42], [0.23, 11.65, 8.37], [9.51, 8.87, 7.39], [11.01, 9.61, 14.34], [4.58, 10.93, 14.9], [14.35, 0.43, 3.19], [2.03, 1.22, 2.65], [2.61, 11.78, 6.94], [0.62, 10.94, 3.11], [8.33, 11.33, 4.96], [5.04, 8.57, 13.31], [5.34, 12.15, 3.88], [2.08, 7.33, 7.93], [10.61, 3.55, 12.08], [7.08, 8.11, 2.29], [13.89, 5.8, 4.76], [1.92, 11.34, 12.64], [4.4, 9.79, 2.74], [11.19, 11.05, 5.47], [0.66, 10.01, 10.53], [4.64, 2.35, 12.23], [5.98, 12.52, 12.33], [6.69, 7.34, 4.97], [9.42, 6.31, 2.49], [4.84, 9.33, 5.63], [11.74, 3.77, 2.93], [4.71, 13.68, 1.5], [5.18, 4.99, 2.09], [1.1, 12.98, 4.92], [11.74, 13.03, 3.47], [12.5, 8.01, 12.66], [14.16, 2.02, 5.46], [0.06, 12.23, 14.47], [3.48, 14.94, 13.05], [10.08, 6.29, 6.46], [13.18, 0.63, 9.4], [7.81, 3.84, 5.08], [10.66, 8.85, 3.61], [13.48, 4.3, 8.38]]}}, "density": {"method": "The volume that VASP's r²SCAN+rVV10 gave after the learned potential's quench.", "known_error": "It was about 4% under the measured density in 32 chalcogenide glasses and films.", "g_per_cm3": 4.97}, "thermal_conductivity": {"method": "Calculated by the harmonic theory of Allen and Feldman, in r²SCAN+rVV10 without spin, by our plane-wave PAW DFT code. That relaxed the cell's atoms again at its volume, to 0.003 eV/Å, and found its force constants by perturbation theory, at 300 eV and Γ. They were interpolated to 4×4×4 wavevectors, with the long-ranged forces of the Born charges. A mode's diffusivity sums its couplings to the others by the heat flux, and we gave that sum's delta function a Gaussian's standard deviation of 0.31 meV, which is four spacings of the lower half of the modes. The modes have Bose–Einstein statistics, and the structure is frozen at every temperature. Anharmonicity, the long free paths of sound waves, any electrons' heat and a film's interfaces are left out.", "known_error": "It usually reads low, and it failed its check on changes. For about 35 chalcogenide glasses and films at room temperature, it gave a median of about 0.75 of the measured value, and 0.6 to 1.15 for eight in ten. Most bulk selenides read about 0.7, as did Ge₂Sb₂Te₅, the best-measured film, while one laboratory's films and two Te-rich glasses mostly read high. It followed the changes among bulk Ge–Ga–Se glasses, but among like tellurides it did worse than assuming none. Other temperatures are unchecked, and many such glasses soften or crystallise below 600 K.", "at_300_k_w_per_m_k": 0.124, "along_x_y_and_z_at_300_k_w_per_m_k": [0.13, 0.13, 0.112], "by_temperature_w_per_m_k": {"100 K": 0.116, "150 K": 0.121, "200 K": 0.122, "250 K": 0.123, "300 K": 0.124, "400 K": 0.124, "500 K": 0.125, "600 K": 0.125}}, "dielectric_response": {"method": "Perturbation theory in r²SCAN+rVV10 by our DFT code, on one shifted k-point, with the ions' part from the harmonic modes at Γ. One soft mode can dominate that part in a cell.", "known_error": "These weren't checked against measurements, and defect levels in a quenched cell's gap can inflate them. In 99 chalcogenide cells the electronic constant was a median 6% above that of a method in VASP, and the static one 9%. In this cell, the program warned that the k-points may be too few for this response.", "electronic_dielectric_constant": 10.8, "static_dielectric_constant": 16.8, "mean_born_charges_e": {"Ge": 2.41, "Se": -1.43, "Te": -0.16}}, "run_times": ["r²SCAN+rVV10 relaxation, perturbation theory with a field and Allen–Feldman sums in our DFT code (100 atoms): 2,981 s on 16 vCPUs (AMD EPYC)."]}